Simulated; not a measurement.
{"title": "First ligand exchange, on hydroxylated monoclinic ZrO₂(001), with 7.5 bridging OH per nm²: AlCl₃ monomer binds at O–H and loses Cl as HCl", "sort": "first ligand exchange", "process": "Steps of this sort occur in a precursor's half-cycle of atomic layer deposition. These molecules and this surface are one of many combinations that were calculated for comparison, and need not be a working process.", "equation": "O–H* + AlCl₃ → O–AlCl₂* + HCl", "notation": "A star marks what is bound to the surface. AlCl₃ arrives as a monomer. Such compounds can form dimers or chains, and the energies leave out what it takes to part those.", "surface": "hydroxylated monoclinic ZrO₂(001), with 7.5 bridging OH per nm²", "molecules": ["AlCl₃, aluminium trichloride", "HCl, hydrogen chloride"], "series": [{"series": "on several surfaces: AlCl₃ monomer binds at X–H and loses Cl as HCl", "what_changes": "the surface", "here": "hydroxylated monoclinic ZrO₂(001), with 7.5 bridging OH per nm²"}, {"series": "on hydroxylated monoclinic ZrO₂(001), with 7.5 bridging OH per nm²: AlL₃ binds at O–H and loses L as HL", "what_changes": "the ligand L", "here": "Cl (monomer)"}, {"series": "on hydroxylated monoclinic ZrO₂(001), with 7.5 bridging OH per nm²: AlCl₃ monomer loses one Cl after another, the first as it arrives from the gas", "what_changes": "the number of ligands already lost", "here": 0}], "method": {"slab": "The slab was cut from the bulk crystal, with 4 trilayers, of which the lowest is held. Water was split on it, at places that were sought with the learned potential PET-MAD and ranked in r²SCAN+rVV10. Its back has the same ending, which is held too. The cell has r²SCAN+rVV10's own lattice constants. For this record DFT relaxed all but the 36 held atoms of the slab's 120 (Zr₃₂H₁₆O₇₂), in a periodic cell of 10.26 by 10.46 Å at 90° (1.07 nm²) that is 27.5 Å high.", "dft": "Plane-wave PAW DFT in our DFT code, with a cutoff of 540 eV (around which the plane waves fade out), the Γ point alone, Gaussian smearing of 0.01 eV and a dipole correction. Each gas is one molecule in a box, at the same cutoff. Structures were converged on r²SCAN+rVV10's own forces, to 0.03 eV/Å unless a doubt says otherwise, by our optimiser, in which a learned potential only chooses the next point. Each energy is then a single point with a search for lower electronic states, magnetic ones included. The values in HSE06-D3(BJ), rev-vdW-DF2, RPBE and ωB97M-V are such single points on r²SCAN+rVV10's structures, and not those methods' own minima or saddles. RPBE has no dispersion term, so can put a state that dispersion binds, as it does a large adsorbed molecule, far too high.", "search": "Paths were searched with the potential PET-MAD (PET-MAD-S 1.6, learned from r²SCAN without spin), with D3(BJ) added. From 28 choices of reacting atoms it relaxed 224 poses with the bonds half made, tried to climb from 34 of them to saddles, and drove the bonds from 20 other starts, and found 15 paths, repeats included. The choices were of these sorts: at an OH bonded to two Zr, with that group's own hydrogen; at an OH bonded to two Zr, with the proton of a neighbour, an OH bonded to two Zr; at an O atom bonded to two Zr, with the proton of a neighbour, an OH bonded to two Zr; at an OH bonded to two Zr, with that group's own hydrogen, from a start that also touches an OH bonded to two Zr; at an OH bonded to two Zr, with that group's own hydrogen, from a start that also touches an O atom bonded to two Zr. A second learned potential made 173 further searches for saddles and relaxed 200 poses of the adsorbed gas. The path that is given began as the second potential's proposal. 2 of the lowest paths were then tried in DFT. Each saddle has a negative curvature in DFT, and was followed down on both sides. A lower path, or another reaction altogether, may exist. Any barrier between the gas and the path's start wasn't searched for in DFT.", "zero_point_terms": "They are harmonic, from the vibrations of 11 atoms at and around the reacting bonds, with all the others held. Each is for r²SCAN+rVV10's own states, and needn't suit a method whose value is between others. ", "warnings": "The optimiser's points go through the program's interface for dynamics, which can warn of a trajectory's energy whenever the search jumps to an unrelated structure. A real change of electronic state at a given structure shows against its single point, and is then listed as a doubt."}, "known_errors": ["This sort of step missed our check against measurements. Against 4 measured apparent activation energies, of silanes with silica's OH and of water with Al–CH₃, with zero-point terms added, r²SCAN+rVV10 was off by 0.27 eV on average (31% of their mean size), and too low in 2. On the same structures the error was 0.26 eV (30%) in HSE06-D3(BJ), 0.28 eV (33%) in rev-vdW-DF2, 0.48 eV (56%) in RPBE. Of 5 differences over 0.3 eV between those cases, r²SCAN+rVV10 had the right sign in 3, and was off by 0.45 eV (55%) on average. One reference was measured in supercritical CO₂, and one is our slope through two measured rates. No barrier of a metal precursor, or on a nitride, was checked. As a rough test of energies, one molecule's ligand exchanges in r²SCAN+rVV10 released this share of a whole cycle's measured heat, which includes the film's condensation: 72% for Al₂O₃.", "In 97 random steps of this kind, searched with one potential, a second search with twice the tries found a path more than 0.1 eV lower, or one with no barrier, in 16, where barriers averaged 0.9 eV. Three slower ones hadn't ended, and neither search can find a mechanism that wasn't among its routes.", "On our structures, mostly of non-metals, VASP's single points repeated 133 of r²SCAN+rVV10's barriers to 0.008 eV on average (1% of their mean size), and 159 reaction energies to 0.012 eV (1%). A finer k-mesh moved such values by under 0.01 eV on average (under 1%), and by 0.17 eV at most.", "Energies are electronic ones, extrapolated to no smearing, with no zero-point, thermal or entropy terms and no spin–orbit coupling. They hold for this slab and coverage, and the slab's size wasn't varied for this case."], "doubts": ["Some of these results are doubtful; see the notes after them."], "reacting_bonds": {"site_and_mechanism": "at an OH bonded to two Zr, with the proton of a neighbour, an OH bonded to two Zr", "bonds_to_form": ["H110–Cl122", "Al121–O114"], "bonds_to_break": ["O103–H110"], "pairs_that_the_search_drew_together": ["H117–O103"], "bonds_free_to_break_or_stay": ["Al121–Cl122", "O114–H117"]}, "outcome": "4 saddles were found on the path.", "values": [{"quantity": "barrier", "definition": "The energy of saddle 1 less that of the adsorbed complex. It's the path's largest rise from a minimum to a later saddle. The path itself starts 0.23 eV above the latter, and no barrier between those two was calculated. In RPBE, another of the path's saddles or minima gives a larger value, which is the one given.", "eV": {"r²SCAN+rVV10": 0.98, "HSE06-D3(BJ)": 0.99, "rev-vdW-DF2": 0.84, "RPBE": 0.68, "ωB97M-V": 1.09}, "agreement": "The slab's 4 methods with dispersion span 0.25 eV, or 26% of r²SCAN+rVV10's value.", "zero_point_term_to_add_eV": {"r²SCAN+rVV10": -0.16}}, {"quantity": "saddle's energy from the gas", "definition": "The energy of saddle 1 less that of the reactants apart. It's negative where the saddle lies below the gas's level. In RPBE, another of the path's saddles or minima gives a larger value, which is the one given.", "eV": {"r²SCAN+rVV10": -1.85, "HSE06-D3(BJ)": -2.01, "rev-vdW-DF2": -1.57, "RPBE": -0.3, "ωB97M-V": -1.83}, "agreement": "The slab's 4 methods with dispersion agree on the sign, and span 0.44 eV, or 24% of r²SCAN+rVV10's value. RPBE, without dispersion, has the same sign as r²SCAN+rVV10.", "zero_point_term_to_add_eV": {"r²SCAN+rVV10": -0.08}}, {"quantity": "reverse barrier, out of an earlier well", "definition": "The energy of saddle 1 less that of intermediate 3. It's the largest such rise on the way back from the path's end. In RPBE, another of the path's saddles or minima gives a larger value, which is the one given. Intermediate 3 comes before the step's own change is complete, and from the path's end back to it the largest rise is only 0.46 eV in r²SCAN+rVV10.", "eV": {"r²SCAN+rVV10": 1.05, "HSE06-D3(BJ)": 1.07, "rev-vdW-DF2": 0.92, "RPBE": 0.59, "ωB97M-V": 1.17}, "agreement": "The slab's 4 methods with dispersion span 0.25 eV, or 24% of r²SCAN+rVV10's value.", "zero_point_term_to_add_eV": {"r²SCAN+rVV10": -0.13}}, {"quantity": "largest rise", "definition": "Each method's own largest rise from one state to a later one, between the reactants and the products, among the states that it calculated. In r²SCAN+rVV10 it's from the adsorbed complex to saddle 1.", "eV": {"r²SCAN+rVV10": 0.98, "HSE06-D3(BJ)": 0.99, "rev-vdW-DF2": 0.84, "RPBE": 0.76, "ωB97M-V": 1.09}, "agreement": "The slab's 4 methods with dispersion span 0.25 eV, or 26% of r²SCAN+rVV10's value.", "zero_point_term_to_add_eV": {"r²SCAN+rVV10": -0.16}}, {"quantity": "adsorption energy", "definition": "The energy of the adsorbed complex less that of the reactants apart. It's negative where the gas binds, before it reacts. Only places near the reacting sites were searched.", "eV": {"r²SCAN+rVV10": -2.84, "HSE06-D3(BJ)": -3.01, "rev-vdW-DF2": -2.41, "RPBE": -0.81, "ωB97M-V": -2.92}, "agreement": "The slab's 4 methods with dispersion agree on the sign, and span 0.60 eV, or 21% of r²SCAN+rVV10's value. RPBE, without dispersion, has the same sign as r²SCAN+rVV10.", "zero_point_term_to_add_eV": {"r²SCAN+rVV10": 0.08}}, {"quantity": "reaction energy", "definition": "The energy of the products apart less that of the reactants apart. It's negative where the step releases energy. The surface after was relaxed from this path's end, and may not be in its lowest form.", "eV": {"r²SCAN+rVV10": -1.93, "HSE06-D3(BJ)": -2.1, "rev-vdW-DF2": -1.71, "RPBE": -0.96, "ωB97M-V": -2.02}, "agreement": "The slab's 4 methods with dispersion agree on the sign, and span 0.39 eV, or 20% of r²SCAN+rVV10's value. RPBE, without dispersion, has the same sign as r²SCAN+rVV10.", "zero_point_term_to_add_eV": {"r²SCAN+rVV10": -0.09}}, {"quantity": "reaction energy to the lowest product found", "definition": "The same equation's energy, to the lowest product of a separate search over sites and conformers, which a learned potential proposed and DFT relaxed. No path to that product was calculated. This case's series take this value. Its route or site, before it relaxed: at an OH bonded to two Zr, with the proton of a neighbour, an OH bonded to two Zr. In it O103 is bonded to Al121, Zr94 and Zr99; O114 is bonded to H117, Al121, Zr97 and Zr94; Al121 is bonded to O103, O105, O114, Cl124 and Cl123.", "eV": {"r²SCAN+rVV10": -2.41, "HSE06-D3(BJ)": -2.57, "rev-vdW-DF2": -2.15, "RPBE": -1.28, "ωB97M-V": -2.51}, "agreement": "The slab's 4 methods with dispersion agree on the sign, and span 0.42 eV, or 17% of r²SCAN+rVV10's value. RPBE, without dispersion, has the same sign as r²SCAN+rVV10."}, {"quantity": "reaction energy before anything leaves", "definition": "The energy of the path's end less that of the reactants apart.", "eV": {"r²SCAN+rVV10": -2.48, "HSE06-D3(BJ)": -2.62, "rev-vdW-DF2": -2.18, "RPBE": -0.89, "ωB97M-V": -2.5}, "agreement": "The slab's 4 methods with dispersion agree on the sign, and span 0.44 eV, or 18% of r²SCAN+rVV10's value. RPBE, without dispersion, has the same sign as r²SCAN+rVV10.", "zero_point_term_to_add_eV": {"r²SCAN+rVV10": -0.04}}, {"quantity": "desorption energy of what leaves", "definition": "The energy of the products apart less that of the path's end. It includes the surface's relaxation afterwards, and no barrier to it was searched for.", "eV": {"r²SCAN+rVV10": 0.55, "HSE06-D3(BJ)": 0.53, "rev-vdW-DF2": 0.46, "RPBE": -0.07, "ωB97M-V": 0.48}, "agreement": "The slab's 4 methods with dispersion agree on the sign, and span 0.09 eV, or 16% of r²SCAN+rVV10's value. RPBE, without dispersion, has the opposite sign to r²SCAN+rVV10.", "zero_point_term_to_add_eV": {"r²SCAN+rVV10": -0.05}}], "rate_constants": {"about": "log₁₀ of rates in s⁻¹ over one saddle at one site, by harmonic transition-state theory. Each takes its method's energies, and r²SCAN+rVV10's quantum vibrations of the atoms that the zero-point terms cover, with those under 50 cm⁻¹ raised to that. The spread is that of the methods with dispersion. It isn't the whole error, since tunnelling, other paths, anharmonic motion and the other atoms' entropy are left out. None is given where a barrier is too low for the theory, or from a molecule that the method binds by under 3kT. They haven't been checked against measurements, and aren't rates of growth or etching.", "tables": [{"of": "From the adsorbed complex over saddle 1. The molecule can desorb instead, so this doesn't rank gases by how readily they react. In RPBE another saddle or minimum gives a larger rise, so there the step is probably slower.", "rates": [{"celsius": 100, "log10_per_second": {"r²SCAN+rVV10": 2.5, "HSE06-D3(BJ)": 2.4, "rev-vdW-DF2": 4.5, "RPBE": null, "ωB97M-V": 1.2}, "spread_in_decades": 3.3}, {"celsius": 200, "log10_per_second": {"r²SCAN+rVV10": 5.0, "HSE06-D3(BJ)": 4.9, "rev-vdW-DF2": 6.6, "RPBE": null, "ωB97M-V": 3.9}, "spread_in_decades": 2.7}, {"celsius": 300, "log10_per_second": {"r²SCAN+rVV10": 6.6, "HSE06-D3(BJ)": 6.5, "rev-vdW-DF2": 7.9, "RPBE": null, "ωB97M-V": 5.7}, "spread_in_decades": 2.2}, {"celsius": 400, "log10_per_second": {"r²SCAN+rVV10": 7.8, "HSE06-D3(BJ)": 7.7, "rev-vdW-DF2": 8.8, "RPBE": null, "ωB97M-V": 7.0}, "spread_in_decades": 1.8}]}, {"of": "Backwards from intermediate 3 over saddle 1. In RPBE another saddle or minimum gives a larger rise, so there the step is probably slower. ", "rates": [{"celsius": 100, "log10_per_second": {"r²SCAN+rVV10": 0.7, "HSE06-D3(BJ)": 0.5, "rev-vdW-DF2": 2.5, "RPBE": null, "ωB97M-V": -0.8}, "spread_in_decades": 3.3}, {"celsius": 200, "log10_per_second": {"r²SCAN+rVV10": 3.4, "HSE06-D3(BJ)": 3.2, "rev-vdW-DF2": 4.8, "RPBE": null, "ωB97M-V": 2.2}, "spread_in_decades": 2.6}, {"celsius": 300, "log10_per_second": {"r²SCAN+rVV10": 5.2, "HSE06-D3(BJ)": 5.0, "rev-vdW-DF2": 6.3, "RPBE": null, "ωB97M-V": 4.2}, "spread_in_decades": 2.1}, {"celsius": 400, "log10_per_second": {"r²SCAN+rVV10": 6.4, "HSE06-D3(BJ)": 6.3, "rev-vdW-DF2": 7.4, "RPBE": null, "ωB97M-V": 5.6}, "spread_in_decades": 1.8}]}]}, "notes": ["Where two minima follow each other on the path, the saddle between them wasn't located. They can differ in conformation or in bonding."], "states": {"about": "All of these are r²SCAN+rVV10's, unless a key names another method. An atom's number is its place in the cell, and a bonded neighbour is any atom within about 1.3 times the sum of the covalent radii, which at a saddle can be a mere contact. Energies count from the surface before the step, with any arriving gas far away. An imaginary wavenumber is from DFT's curvature along a direction that the optimiser's model gave, so its size is a lower limit. Stiff vibrations are the harmonic ones above 1300 cm⁻¹, of the atoms around the reacting bonds alone. A slab's gap and edges are those of the whole thin slab at its k-points, surface states and underside included, so they aren't the material's own. Where a molecule has no bound empty level, its LUMO is a state of its box. The dipole is the whole cell's, and is positive where its positive end is on top.", "in_order": [{"state": "the surface before the step", "is": "a minimum", "lengths_Å": {"O103–H110": 0.97, "H117–O103": 3.4, "O114–H117": 0.96}, "stiff_vibrations_per_cm": [3575, 3842], "bonded_neighbours_Å": {"O103": "H110 0.97, Zr99 2.17, Zr94 2.20", "H110": "O103 0.97", "O114": "H117 0.96, Zr97 2.16, Zr94 2.22", "H117": "O114 0.96"}, "bader_charges_e": {"O103": -1.32, "H110": 0.62, "O114": -1.28, "H117": 0.6}, "gap_eV": {"r²SCAN+rVV10": 4.4, "HSE06-D3(BJ)": 5.53}, "band_edges_from_the_vacuum_eV": {"r²SCAN+rVV10": {"highest_filled": -7.09, "lowest_empty": -2.69}, "HSE06-D3(BJ)": {"highest_filled": -7.85, "lowest_empty": -2.32}}, "dipole_e_Å": -0.02}, {"state": "the arriving gas", "is": "a molecule of AlCl₃", "lengths_Å": {"Al121–Cl122": 2.07}, "bonded_neighbours_Å": {"Al121": "Cl123 2.07, Cl124 2.07, Cl122 2.07", "Cl122": "Al121 2.07"}, "bader_charges_e": {"Al121": 2.44, "Cl122": -0.81}, "homo_lumo_gap_eV": {"r²SCAN+rVV10": 6.51, "HSE06-D3(BJ)": 7.14}}, {"state": "the adsorbed complex", "is": "a minimum off the path, the lowest that was found with the gas whole, which may lie at another site", "energy_eV": -2.84, "lengths_Å": {"Al121–Cl122": 2.16, "Al121–O105": 1.9, "Al121–O114": 1.91}, "stiff_vibrations_per_cm": [3612, 3790], "bonded_neighbours_Å": {"O105": "Al121 1.90, Zr97 2.04, Zr93 2.13", "O114": "H117 0.96, Al121 1.91, Zr97 2.22, Zr94 2.33", "Al121": "O105 1.90, O114 1.91, O103 2.00, Cl122 2.16, Cl124 2.30, Cl123 2.44", "Cl122": "Al121 2.16"}, "bader_charges_e": {"O105": -1.41, "O114": -1.4, "Al121": 2.55, "Cl122": -0.84, "sum over the atoms from the gas": 0.16}, "gap_eV": {"r²SCAN+rVV10": 3.62, "HSE06-D3(BJ)": 4.6}, "dipole_e_Å": -0.82, "other_bonds_since_the_reactants": "Zr94–Cl123, Zr99–Cl124, O103–Al121 and O105–Al121 formed"}, {"state": "the path's start", "is": "a minimum", "energy_eV": -2.61, "lengths_Å": {"H110–Cl122": 2.26, "Al121–O114": 1.88, "O103–H110": 0.98, "H117–O103": 2.37, "Al121–Cl122": 2.32, "O114–H117": 0.97}, "other_bonds_since_the_reactants": "Zr98–Cl124 and O108–Al121 formed"}, {"state": "saddle 1", "is": "a saddle", "energy_eV": -1.85, "lengths_Å": {"H110–Cl122": 2.81, "Al121–O114": 1.78, "O103–H110": 0.97, "H117–O103": 2.41, "Al121–Cl122": 2.13, "O114–H117": 1.21}, "angles_deg": {"O103–H110–Cl122": 149, "Al121–Cl122–H110": 81, "Cl122–Al121–O114": 104, "H117–O114–Al121": 118}, "imaginary_wavenumber_per_cm": 1183, "stiff_vibrations_per_cm": [1715, 3704], "bonded_neighbours_Å": {"O103": "H110 0.97, Zr99 2.16, Zr94 2.19", "H110": "O103 0.97", "O114": "H117 1.21, Al121 1.78, Zr97 2.24, Zr94 2.29", "H117": "O114 1.21, Zr97 2.14", "Al121": "O114 1.78, Cl122 2.13, Cl123 2.15, Cl124 2.20", "Cl122": "Al121 2.13"}, "bader_charges_e": {"O103": -1.29, "H110": 0.59, "O114": -1.48, "H117": 0.62, "Al121": 2.51, "Cl122": -0.83}, "gap_eV": {"r²SCAN+rVV10": 4.3, "HSE06-D3(BJ)": 5.31}, "dipole_e_Å": -0.64, "other_bonds_since_the_reactants": "Zr98–Cl124 formed"}, {"state": "intermediate 1", "is": "a minimum", "energy_eV": -2.68, "lengths_Å": {"H110–Cl122": 2.54, "Al121–O114": 1.74, "O103–H110": 0.97, "H117–O103": 1.86, "Al121–Cl122": 2.14, "O114–H117": 2.4}, "other_bonds_since_the_reactants": "Zr98–Cl124 and O105–H117 formed"}, {"state": "saddle 2", "is": "a saddle", "energy_eV": -2.62, "lengths_Å": {"H110–Cl122": 2.36, "Al121–O114": 1.76, "O103–H110": 0.98, "H117–O103": 1.89, "Al121–Cl122": 2.18, "O114–H117": 2.38}, "angles_deg": {"O103–H110–Cl122": 155, "Al121–Cl122–H110": 86, "Cl122–Al121–O114": 106, "H117–O114–Al121": 118}, "imaginary_wavenumber_per_cm": 90, "stiff_vibrations_per_cm": [3369, 3534], "bonded_neighbours_Å": {"O103": "H110 0.98, Zr99 2.16, Zr94 2.28", "H110": "O103 0.98", "O114": "Al121 1.76, Zr97 2.09, Zr94 2.13", "H117": "O105 0.98", "Al121": "O114 1.76, O108 2.39, Cl123 2.16, Cl122 2.18, Cl124 2.24", "Cl122": "Al121 2.18"}, "bader_charges_e": {"O103": -1.32, "H110": 0.59, "O114": -1.47, "H117": 0.62, "Al121": 2.52, "Cl122": -0.83}, "gap_eV": {"r²SCAN+rVV10": 3.83, "HSE06-D3(BJ)": 4.8}, "dipole_e_Å": -0.71, "other_bonds_since_the_reactants": "Zr98–Cl124, O105–H117 and O108–Al121 formed"}, {"state": "intermediate 2", "is": "a minimum", "energy_eV": -2.69, "lengths_Å": {"H110–Cl122": 2.17, "Al121–O114": 1.8, "O103–H110": 0.98, "H117–O103": 1.91, "Al121–Cl122": 2.27, "O114–H117": 2.36}, "other_bonds_since_the_reactants": "Zr98–Cl124, O105–H117 and O108–Al121 formed"}, {"state": "saddle 3", "is": "a saddle", "energy_eV": -2.61, "lengths_Å": {"H110–Cl122": 2.1, "Al121–O114": 1.78, "O103–H110": 0.99, "H117–O103": 1.84, "Al121–Cl122": 2.75, "O114–H117": 2.39}, "angles_deg": {"O103–H110–Cl122": 147, "Al121–Cl122–H110": 80, "Cl122–Al121–O114": 96, "H117–O114–Al121": 128}, "imaginary_wavenumber_per_cm": 75, "stiff_vibrations_per_cm": [3310, 3355], "bonded_neighbours_Å": {"O103": "H110 0.99, Zr99 2.13, Zr94 2.26", "H110": "O103 0.99", "O114": "Al121 1.78, Zr97 2.12, Zr94 2.18", "H117": "O105 0.98", "Al121": "O114 1.78, O108 1.83, Cl123 2.11, Cl124 2.25, Cl122 2.75", "Cl122": "Al121 2.75, Zr94 3.16"}, "bader_charges_e": {"O103": -1.32, "H110": 0.6, "O114": -1.47, "H117": 0.62, "Al121": 2.52, "Cl122": -0.76}, "gap_eV": {"r²SCAN+rVV10": 3.65, "HSE06-D3(BJ)": 4.6}, "dipole_e_Å": -0.74, "other_bonds_since_the_reactants": "Zr94–Cl122, Zr98–Cl124, O105–H117 and O108–Al121 formed"}, {"state": "intermediate 3", "is": "a minimum", "energy_eV": -2.9, "lengths_Å": {"H110–Cl122": 3.04, "Al121–O114": 1.76, "O103–H110": 0.97, "H117–O103": 2.0, "Al121–Cl122": 3.8, "O114–H117": 2.33}, "stiff_vibrations_per_cm": [3456, 3670], "bonded_neighbours_Å": {"O103": "H110 0.97, Zr99 2.19, Zr94 2.25", "H110": "O103 0.97", "O114": "Al121 1.76, Zr97 2.07, Zr94 2.23", "H117": "O105 0.98", "Al121": "O114 1.76, O108 1.79, Cl123 2.10, Cl124 2.15", "Cl122": "Zr100 2.56"}, "bader_charges_e": {"O103": -1.3, "H110": 0.59, "O114": -1.47, "H117": 0.62, "Al121": 2.52, "Cl122": -0.72}, "gap_eV": {"r²SCAN+rVV10": 3.59, "HSE06-D3(BJ)": 4.56}, "dipole_e_Å": -0.59, "other_bonds_since_the_reactants": "Zr98–Cl124, Zr100–Cl122, O105–H117 and O108–Al121 formed"}, {"state": "intermediate 4", "is": "a minimum", "energy_eV": -2.49, "lengths_Å": {"H110–Cl122": 3.46, "Al121–O114": 1.76, "O103–H110": 0.97, "H117–O103": 1.06, "Al121–Cl122": 3.8, "O114–H117": 2.36}, "other_bonds_since_the_reactants": "Zr100–Cl122 and O108–Al121 formed, and Zr94–O103 parted"}, {"state": "saddle 4", "is": "a saddle", "energy_eV": -2.02, "lengths_Å": {"H110–Cl122": 1.46, "Al121–O114": 1.75, "O103–H110": 1.39, "H117–O103": 0.98, "Al121–Cl122": 3.45, "O114–H117": 2.06}, "angles_deg": {"O103–H110–Cl122": 174, "Al121–Cl122–H110": 68, "Cl122–Al121–O114": 93, "H117–O114–Al121": 111}, "imaginary_wavenumber_per_cm": 319, "stiff_vibrations_per_cm": [3565], "bonded_neighbours_Å": {"O103": "H117 0.98, Zr99 2.26, Zr94 2.34", "H110": "Cl122 1.46", "O114": "Al121 1.75, Zr97 2.13, Zr94 2.17", "H117": "O103 0.98", "Al121": "O114 1.75, O108 1.80, Cl123 2.10, Cl124 2.17", "Cl122": "H110 1.46, Zr100 3.13"}, "bader_charges_e": {"O103": -1.29, "H110": 0.48, "O114": -1.49, "H117": 0.63, "Al121": 2.52, "Cl122": -0.55}, "gap_eV": {"r²SCAN+rVV10": 4.08, "HSE06-D3(BJ)": 5.09}, "dipole_e_Å": -0.58, "other_bonds_since_the_reactants": "Zr98–Cl124, Zr100–Cl122 and O108–Al121 formed"}, {"state": "the path's end", "is": "a minimum", "energy_eV": -2.48, "lengths_Å": {"H110–Cl122": 1.32, "Al121–O114": 1.73, "O103–H110": 3.9, "H117–O103": 0.98, "Al121–Cl122": 4.1, "O114–H117": 2.19}, "stiff_vibrations_per_cm": [2372, 3541], "bonded_neighbours_Å": {"O103": "H117 0.98, Zr99 2.17, Zr94 2.17", "H110": "Cl122 1.32", "O114": "Al121 1.73, Zr97 2.12, Zr94 2.22", "H117": "O103 0.98", "Al121": "O114 1.73, O108 1.78, Cl124 2.14, Cl123 2.14", "Cl122": "H110 1.32, Zr100 3.11"}, "bader_charges_e": {"O103": -1.32, "H110": 0.37, "O114": -1.49, "H117": 0.62, "Al121": 2.53, "Cl122": -0.4}, "gap_eV": {"r²SCAN+rVV10": 4.35, "HSE06-D3(BJ)": 5.48}, "dipole_e_Å": -0.31, "other_bonds_since_the_reactants": "Zr98–Cl124, Zr100–Cl122 and O108–Al121 formed"}, {"state": "the surface after the step", "is": "a minimum", "lengths_Å": {"Al121–O114": 1.74, "H117–O103": 0.98, "O114–H117": 2.19}, "stiff_vibrations_per_cm": [3568], "bonded_neighbours_Å": {"O103": "H117 0.98, Zr99 2.16, Zr94 2.17", "O114": "Al121 1.74, Zr97 2.12, Zr94 2.21", "H117": "O103 0.98", "Al121": "O114 1.74, O108 1.79, Cl123 2.10, Cl124 2.16"}, "bader_charges_e": {"O103": -1.32, "O114": -1.49, "H117": 0.62, "Al121": 2.52}, "gap_eV": {"r²SCAN+rVV10": 4.35, "HSE06-D3(BJ)": 5.46}, "band_edges_from_the_vacuum_eV": {"r²SCAN+rVV10": {"highest_filled": -7.78, "lowest_empty": -3.43}, "HSE06-D3(BJ)": {"highest_filled": -8.54, "lowest_empty": -3.08}}, "dipole_e_Å": -0.45, "other_bonds_since_the_reactants": "Zr98–Cl124 and O108–Al121 formed"}, {"state": "the leaving gas", "is": "a molecule of HCl", "lengths_Å": {"H110–Cl122": 1.28}, "stiff_vibrations_per_cm": [2973], "bonded_neighbours_Å": {"H110": "Cl122 1.28", "Cl122": "H110 1.28"}, "bader_charges_e": {"H110": 0.29, "Cl122": -0.29}, "homo_lumo_gap_eV": {"r²SCAN+rVV10": 7.77, "HSE06-D3(BJ)": 8.29}}]}, "structures": {"about": "Positions in Å of the reacting groups and the atoms that hold them, with the vacuum along +z. The slab is periodic in its plane, so two bonded atoms may be printed a cell apart. The minima and saddles are r²SCAN+rVV10's.", "the path's start": "Zr94 1.61 2.83 15.53; Zr97 3.86 5.47 15.84; Zr98 3.86 0.24 15.95; Zr99 -1.35 5.46 15.87; Zr100 -1.32 0.22 15.89; O103 0.35 4.32 16.48; O105 2.60 6.58 16.81; O108 2.52 1.51 16.79; H110 0.22 3.91 17.35; O114 2.80 3.93 17.28; H117 2.33 4.65 17.74; Al121 2.79 2.41 18.38; Cl122 0.51 2.09 18.66; Cl123 3.13 3.43 20.24; Cl124 4.69 1.15 18.45", "saddle 1": "Zr94 1.66 2.82 15.60; Zr97 3.92 5.45 15.76; Zr98 3.78 0.27 15.96; Zr99 -1.38 5.44 15.90; Zr100 -1.29 0.21 15.85; O103 0.29 4.23 16.56; O105 2.48 6.41 16.82; O108 2.37 1.41 16.77; H110 0.48 4.20 17.51; O114 2.79 4.09 17.14; H117 2.38 5.22 17.23; Al121 3.39 3.30 18.62; Cl122 1.61 2.85 19.71; Cl123 4.58 4.88 19.45; Cl124 4.80 1.62 18.40", "saddle 2": "Zr94 1.70 2.79 15.53; Zr97 3.83 5.37 15.86; Zr98 3.83 0.26 15.95; Zr99 -1.35 5.44 15.89; Zr100 -1.33 0.21 15.86; O103 0.42 4.38 16.55; O105 2.31 6.45 16.87; O108 2.33 1.30 16.77; H110 0.43 4.05 17.47; O114 2.96 3.80 16.92; H117 1.63 5.76 17.01; Al121 3.14 2.86 18.39; Cl122 1.14 2.66 19.24; Cl123 4.22 4.28 19.60; Cl124 4.60 1.16 18.46", "saddle 3": "Zr94 1.65 2.80 15.54; Zr97 3.81 5.33 15.89; Zr98 3.90 0.23 15.92; Zr99 -1.35 5.45 15.85; Zr100 -1.31 0.23 15.91; O103 0.45 4.48 16.45; O105 2.32 6.45 16.90; O108 2.45 1.30 16.83; H110 0.31 3.99 17.30; O114 2.93 3.77 17.01; H117 1.63 5.77 17.03; Al121 2.91 2.44 18.19; Cl122 0.18 2.12 18.25; Cl123 2.76 3.17 20.17; Cl124 4.80 1.23 18.36", "saddle 4": "Zr94 1.72 2.80 15.47; Zr97 3.77 5.44 15.86; Zr98 3.83 0.21 15.95; Zr99 -1.37 5.44 15.90; Zr100 -1.31 0.26 15.92; O103 0.35 4.23 16.71; O105 2.48 6.56 16.81; O108 2.43 1.38 16.91; H110 0.02 3.17 17.56; O114 2.90 3.84 16.96; H117 1.05 4.73 17.16; Al121 3.10 2.54 18.12; Cl122 -0.30 1.97 18.33; Cl123 2.44 3.09 20.03; Cl124 4.99 1.50 18.37", "the path's end": "Zr94 1.67 2.86 15.52; Zr97 3.80 5.43 15.87; Zr98 3.81 0.22 15.92; Zr99 -1.33 5.43 15.86; Zr100 -1.32 0.23 15.89; O103 0.50 4.44 16.44; O105 2.49 6.55 16.80; O108 2.40 1.39 16.91; H110 0.45 1.69 19.20; O114 2.99 3.84 17.01; H117 1.14 5.02 16.90; Al121 3.12 2.50 18.10; Cl122 -0.70 1.19 18.78; Cl123 2.02 2.77 19.92; Cl124 4.99 1.55 18.50"}, "notes_on_the_results": {"doubts": ["Intermediate 4 lies 0.42 eV above intermediate 3. No path up to it was converged, so a higher saddle may lie there.", "Another proposed path, which might be lower, came to nothing in DFT. The path has a hump, at which no saddle was found."]}, "run_times": ["search for the step's paths with the learned potential PET-MAD and D3(BJ) (124 atoms): 7,489 s on 16 vCPUs (AMD EPYC).", "first guesses at the step's saddles with the learned potential PET-MAD and D3(BJ) (124 atoms): 485 s on 16 vCPUs (AMD EPYC).", "searches for saddles and their ends with a learned potential, and not DFT, 3 runs (124 atoms): 35 to 356 s each on one shared H100.", "turning groups about their bonds, with no energies: 2 s on 4 vCPUs (AMD EPYC).", "relaxations with a learned potential, and not DFT, 2 runs (122 to 124 atoms): 29 s each on one shared H100.", "checks of the proposed structures with the learned potential PET-MAD and D3(BJ), 2 runs (124 atoms): 33 to 580 s each on 8 vCPUs (AMD EPYC).", "r²SCAN+rVV10 relaxation in our DFT code, with the learned potential PET-MAD choosing the steps, 9 runs (120 to 124 atoms): 46 to 136 s each on 16 vCPUs (AMD EPYC, Intel Xeon).", "r²SCAN+rVV10 single point in our DFT code, with a search for lower electronic states, 19 runs (120 to 124 atoms): 68 to 284 s each on 16 vCPUs (AMD EPYC, AMD EPYC 9R45, Intel Xeon).", "r²SCAN+rVV10 relaxation of a molecule in our DFT code, with the learned potential PET-MAD choosing the steps, 2 runs (2 to 4 atoms): 16 to 55 s each on 8 vCPUs (AMD EPYC, Intel Xeon).", "r²SCAN+rVV10 single point of a molecule in our DFT code, with a search for lower electronic states, 2 runs (2 to 4 atoms): 17 to 55 s each on 8 vCPUs (AMD EPYC, Intel Xeon).", "r²SCAN+rVV10 search for saddles and their ends in our DFT code, with the learned potential PET-MAD choosing the steps, 3 runs (124 atoms): 2,173 to 6,243 s each on 16 vCPUs (AMD EPYC, Intel Xeon).", "search for the lowest product with the learned potential PET-MAD and D3(BJ) (124 atoms): 351 s on 16 vCPUs (Intel Xeon).", "rev-vdW-DF2 single point in our DFT code, with a search for lower electronic states, 2 runs (120 to 122 atoms): 72 to 91 s each on 16 vCPUs (Intel Xeon).", "RPBE single point in our DFT code, with a search for lower electronic states, 2 runs (120 to 122 atoms): 76 to 152 s each on 16 vCPUs (AMD EPYC, Intel Xeon).", "HSE06-D3(BJ) single point in our DFT code, with a search for lower electronic states (122 atoms): 338 s on 16 vCPUs (AMD EPYC).", "ωB97M-V single point in our DFT code, with a search for lower electronic states (122 atoms): 1,566 s on 16 vCPUs (AMD EPYC).", "rev-vdW-DF2 single point of a molecule in our DFT code, with a search for lower electronic states, 2 runs (2 to 4 atoms): 15 to 29 s each on 8 vCPUs (AMD EPYC, Intel Xeon).", "RPBE single point of a molecule in our DFT code, with a search for lower electronic states, 2 runs (2 to 4 atoms): 9 to 28 s each on 8 vCPUs (AMD EPYC, Intel Xeon).", "HSE06-D3(BJ) single point of a molecule in our DFT code, with a search for lower electronic states, 2 runs (2 to 4 atoms): 15 to 25 s each on 8 vCPUs (AMD EPYC, Intel Xeon).", "ωB97M-V single point of a molecule in our DFT code, with a search for lower electronic states, 2 runs (2 to 4 atoms): 33 to 110 s each on 8 vCPUs (AMD EPYC, Intel Xeon).", "HSE06-D3(BJ) single point in our DFT code, with a search for lower electronic states (120 atoms): 13 s on one H200.", "ωB97M-V single point in our DFT code, with a search for lower electronic states (120 atoms): 42 s on one H200.", "rev-vdW-DF2 single points on 8 structures in our DFT code, with a search for lower electronic states (124 atoms): 271 s on 16 vCPUs (AMD EPYC).", "RPBE single points on 8 structures in our DFT code, with a search for lower electronic states (124 atoms): 498 s on 16 vCPUs (Intel Xeon).", "HSE06-D3(BJ) single points on 8 structures in our DFT code, with a search for lower electronic states (124 atoms): 2,700 s on 16 vCPUs (AMD EPYC).", "ωB97M-V single points on 8 structures in our DFT code, with a search for lower electronic states (124 atoms): 11,182 s on 16 vCPUs (AMD EPYC).", "r²SCAN+rVV10 force constants by finite differences in our DFT code, 9 runs (120 to 124 atoms): 406 to 940 s each on 16 vCPUs (AMD EPYC, Intel Xeon).", "r²SCAN+rVV10 force constants by finite differences in our DFT code, 2 runs (2 to 4 atoms): 61 to 65 s each on 8 vCPUs (AMD EPYC, Intel Xeon)."]}